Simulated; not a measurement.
{"step": "AlH3Cl* → AlH3* + Cl*", "face": "W(110)", "about": "Part of a network of reactions for the thermal atomic layer deposition of W on itself. The slab was cut from the crystal at rev-vdW-DF2's lattice (a = 3.172 Å), and is 6.7 Å thick, with its lowest 50% of atoms held. In rev-vdW-DF2's tests of this slab with Cl, CO and an adatom, a finer k-mesh than the energies' moved an energy of adsorption by up to 0.04 eV (2.1%), a wider cell (where the site was the same) by 0.010 eV (0.5%), and more held layers by 0.02 eV (0.8%), where the percentages are of those energies' mean size.", "method": "Plane-wave PAW DFT in our DFT code. rev-vdW-DF2 made the structures and vibrations, from starts that learned potentials proposed, and r²SCAN+rVV10, optB88-vdW and RPBE are single points on those structures. optB88-vdW is close kin to rev-vdW-DF2, so their agreement shows little, and RPBE has no dispersion, so it binds large fragments too weakly. A star marks what is adsorbed. Each fragment is alone in its cell on a clean face, where a film that grows is crowded and rough. Energies are electronic, with no zero-point energy unless they say so. The slab is W64, with its lowest 32 atoms held, in a cell of 1.14 nm² by 22.5 Å, with a dipole correction. Its k-mesh is 3×3 for structures and 3×3 for energies, which are extrapolated from a Gaussian smearing of 0.2 eV. Each energy had a search for lower electronic states. rev-vdW-DF2's also tested for a magnet, and the other methods have spin only where it found one. Wavenumbers are with the slab held still, so by the reduced mass the stretch of a bond to one of its atoms is too low, by up to about half where that atom is much the lighter. Reactants and products are each at their lowest found, and apart, from runs that aren't among those timed here. Atoms count as bonded within 1.22 times the sum of their covalent radii plus 0.1 Å, and hollows of different stacking aren't told apart.", "search": "The learned potential PET-MAD began 18 scans and 40 guesses with the bonds half made, and refined the lowest, which it also tried at 24 other places. Another learned potential climbed from 32 copies of the lowest tops. DFT tried 3 of the lowest paths, and a lower one may exist. Moves between sites and conformers are taken to be faster than the step. One calculator jumped between all these structures, which is the likely cause of any warning on its trajectory's energy.", "known_errors": ["Against 15 barriers of small molecules on Ru, Rh, Ir and NiAl, derived from measurements (three are those of functionals that match molecular beams, one of them RPBE), the mean absolute error was 0.41 eV (46% of the mean size) in rev-vdW-DF2, 0.50 (55%) in r²SCAN+rVV10, 0.35 (39%) in optB88-vdW and 0.16 (18%) in RPBE. On average rev-vdW-DF2 put the 7 from the gas 0.56 eV (77%) too low, the 5 splittings on the surface 0.29 eV (31%) too low and the 3 recombinations 0.28 eV (22%) too high. In rev-vdW-DF2, 29 differences between them of over 0.2 eV (0.87 on average) were 58% off, and 86% had the right sign. So rev-vdW-DF2 missed our pass mark (0.2 eV and 25%, with differences under 50% off and 85% right in sign). RPBE met it. Trends between faces are barely tested. No measured case had a halogen, a precursor or a large ligand, or was on Mo or a silicide.", "In all 26 whole reactions that were checked against tabulated enthalpies (of metal halides, carbonyls and RuO₄), all four methods put the way from the gaseous precursor to the film too far uphill, by a mean 1.6 to 1.9 eV a molecule (47% to 57% of the mean size). Their spread doesn't show this error, and how it's shared among the steps is unknown.", "A random 162 steps were searched again on PET-MAD alone, about three times as hard and from another seed. In rev-vdW-DF2 its top was over 0.1 eV lower (about 14% of a typical barrier) in 24, and that much higher in 11. Only 10 of the lower ones were converged saddles that lead to the products, and those were at most 0.5 eV lower.", "As a test of the program alone, VASP made r²SCAN+rVV10 single points on the same structures for 1099 steps of smaller fragments without spin. Its barriers differed from our DFT code's by a mean 0.004 eV (0.6% of their mean size), and by at most 0.03."], "outcome": "The top is a saddle that was converged on DFT's forces, with a negative curvature along its mode. DFT relaxations from its two sides gave the structures before and after it. Those could stop at 0.05 eV/Å, so either may be a shelf and no true minimum.", "top_above_the_reactants_eV": {"rev-vdW-DF2": 0.43, "r²SCAN+rVV10": 0.53, "optB88-vdW": 0.43, "RPBE": 0.67, "range": "0.24 eV, 47% of their mean size (0.10 eV without RPBE)"}, "reaction_energy_eV": {"rev-vdW-DF2": -0.03, "r²SCAN+rVV10": -0.03, "optB88-vdW": 0.02, "RPBE": 0.26, "range": "0.29 eV, of values near zero (0.05 eV without RPBE)", "signs": "too near zero to tell"}, "rates": {"about": "By transition-state theory, at kT/h over the highest in free energy of the top and the two sides, with no tunnelling, diffusion or count of equivalent paths. Where two fragments meet, a constant is per site, and is to be multiplied by both coverages. The adsorbate's atoms vibrate harmonically on a rigid slab, with imaginary modes and those under 50 cm⁻¹ raised to that, which understates the entropy of what is loosely bound.", "°C": [200, 300, 400], "forward": {"rev-vdW-DF2_zero_point_change_to_the_top_eV": -0.03, "rev-vdW-DF2_prefactor_over_the_top_at_300_°C_per_s": "4.6e+12", "log10_rate_constant_per_s": {"rev-vdW-DF2": [8.3, 9.1, 9.7], "r²SCAN+rVV10": [7.3, 8.3, 9.0], "optB88-vdW": [8.3, 9.1, 9.7], "RPBE": [5.8, 7.1, 7.9], "range": [2.5, 2.0, 1.8], "range_without_RPBE": [1.0, 0.8, 0.7]}}, "backward": {"rev-vdW-DF2_zero_point_change_to_the_top_eV": 0.0, "rev-vdW-DF2_prefactor_over_the_top_at_300_°C_per_s": "6.1e+12", "log10_rate_constant_per_s": {"rev-vdW-DF2": [7.9, 8.8, 9.4], "r²SCAN+rVV10": [6.9, 8.0, 8.7], "optB88-vdW": [8.4, 9.2, 9.7], "RPBE": [8.4, 9.2, 9.8], "range": [1.5, 1.2, 1.1], "range_without_RPBE": [1.5, 1.2, 1.0]}}}, "in_rev-vdW-DF2": {"apart": {"AlH3Cl*": "Al to 3 W; H to 1 W (×3)", "AlH3*": "Al to 3 W; H to 1 W (×2)", "Cl*": "Cl to 3 W"}, "along_the_path": {"before": {"eV_against_the_top_on_the_structures_mesh": -0.04, "parting_Al1–Cl2_Å": 2.39, "bonded": "Al to 4 W; Cl to 1 W; H to 1 W (×2)"}, "top": {"eV_against_the_top_on_the_structures_mesh": 0.0, "parting_Al1–Cl2_Å": 2.73, "bonded": "Al to 4 W; Cl to 1 W; H to 1 W (×2)"}, "after": {"eV_against_the_top_on_the_structures_mesh": -0.47, "parting_Al1–Cl2_Å": 3.95, "bonded": "Al to 4 W; Cl to 3 W; H to 1 W (×2)"}}, "at_the_top": {"bonds_to_the_slab_Å": {"Al1–W(s)": [2.68, 2.68, 3.02, 3.23], "Cl2–W(s)": [2.45], "H3–W(s)": [1.81], "H5–W(s)": [1.81]}, "own_bonds_Å": {"Al1–Cl2": 2.73, "Al1–H3": 1.83, "Al1–H4": 1.58, "Al1–H5": 1.83}, "bader_charge_e": -0.59, "bader_charges_e": {"Al1": 1.89, "Cl2": -0.63, "H3": -0.58, "H4": -0.68, "H5": -0.58}, "work_function_eV": {"clean": 5.02, "with_it": 5.18}, "d_band_centre_of_the_bonded_atoms_when_clean_eV": 0.0, "largest_move_of_a_slab_atom_Å": 0.07, "wavenumbers_cm-1": "104i 56 83 190 252 291 321 345 464 533 990 1002 1606 1617 1904", "structure_Å": "Al1 0.00 0.00 2.20; Cl2 2.20 -1.61 2.40; H3 -0.91 -1.55 1.84; H4 -0.23 0.17 3.76; H5 1.16 1.38 1.84; W(s) -1.95 1.38 0.02; W(s) -1.05 -1.23 0.07; W(s) 0.81 1.41 0.07; W(s) 1.72 -1.21 0.03"}}, "run_times": ["a search for a fragment's poses with the learned potential PET-MAD (69 atoms): 126 s on 16 vCPUs (AMD EPYC).", "a search for a step's saddles with the learned potential PET-MAD (69 atoms): 1,075 s on 16 vCPUs (AMD EPYC).", "rev-vdW-DF2 search for a saddle and its ends in our DFT code, with the learned potential PET-MAD choosing the steps, 2 runs (69 atoms): 621 to 768 s each on 16 vCPUs (AMD EPYC, Intel Xeon).", "rev-vdW-DF2 relaxation of a slab in our DFT code (64 atoms): 78 s on 16 vCPUs (Intel Xeon).", "rev-vdW-DF2 single point on a slab in our DFT code, with a search for lower electronic states, 3 runs (64 to 69 atoms): 35 to 401 s each on 16 vCPUs (AMD EPYC, Intel Xeon).", "r²SCAN+rVV10 single point on a slab in our DFT code, with a search for lower electronic states, 2 runs (64 to 69 atoms): 196 to 240 s each on 16 vCPUs (AMD EPYC, Intel Xeon).", "optB88-vdW single point on a slab in our DFT code, with a search for lower electronic states, 2 runs (64 to 69 atoms): 43 to 75 s each on 16 vCPUs (AMD EPYC).", "RPBE single point on a slab in our DFT code, with a search for lower electronic states, 2 runs (64 to 69 atoms): 36 to 41 s each on 16 vCPUs (AMD EPYC).", "searches for saddles and their ends with a learned potential, and not DFT (69 atoms): 13 s on one shared H100.", "rev-vdW-DF2 force constants of an adsorbate by finite differences in our DFT code (69 atoms): 696 s on 16 vCPUs (AMD EPYC)."]}